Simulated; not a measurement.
{"formula": "CsBa2Fe2F11", "space_group": "I4/mmm", "property": "orbital make-up of the electronic states", "method": {"name": "r²SCAN+U (U = 2.5 eV on Fe), with Löwdin's projections of the states", "program": "our DFT code", "known_error": "In our tests on eleven compounds of Cr to Ni, VASP's U, which acts on other orbitals than our DFT code's, gave the d states 1 to 9 points more of the valence edge, in one made the lowest empty state another band's, and moved the d states' centre up by up to 0.4 eV and the anion's p down by up to 0.6 in the five where those were compared, while another choice of orbitals often changes a share by 10 to 60% of itself."}, "notes": ["Our DFT code projects the states on free atoms' orbitals, made orthogonal by Löwdin's method, and our own script averages over energy, so counts and shares are approximate.", "A shell's centre is the mean energy of the middle 80% of its filled states, over all its element's atoms, and its marks are the means around their 10% and 90% points. Its count includes its share of the bonds, so a formally empty shell has one too.", "What a shell has below the lowest energy that is counted, as in the 2s bands of N, O and F, is left out, so its count can be short.", "Energies are from the valence-band top, and states are counted down to −12 eV, or −17 for Cs 5p and Ba 5p. A shell may have gaps between its marks, so its centre is a mean and needn't be a level. Weight in a distant band can pull a mark far out, and the centre too.", "The U lowers the filled states of the shell that it acts on and raises the empty ones, so these figures depend on its size.", "The shares of the highest filled and the lowest empty state are means over any states that are degenerate with them. Those within 0.3 eV can differ, since a flatter band nearby can outweigh that state.", "The rest of the states lies in shells that aren't named, such as most elements' outer s, or in no orbital, as between the atoms. Most metals' empty p shells aren't projected on, so their neighbours' counts and shares take in part of that weight.", "The empty d shell of Ba is projected on for the shares, and not for the counts.", "The empty d shell of Cs isn't projected on, so the other atoms' shares take in part of that weight.", "The d shell of Ba is wide enough to take in part of the neighbours' states, so its weight in the filled states can be too high.", "These states are calculated without spin–orbit coupling, which would split Ba 5p and Cs 5p.", "The remaining notes are on the crystal's structure and ground state.", "In our tests on five chlorides and bromides, the gap in r²SCAN with a U was up to 1.5 eV too narrow. We have tested no fluoride, whose gap may be several eV too narrow.", "r²SCAN+U can choose the wrong magnetic order, or give one to a crystal that really has none."], "structure": {"cell": {"a": 5.985, "c": 15.592}, "sites": [["Cs", "2a", 0, 0, 0], ["Ba", "4d", 0, 0.5, 0.25], ["Fe", "4e", 0, 0, 0.3761], ["F", "2b", 0, 0, 0.5], ["F", "4e", 0, 0, 0.2503], ["F", "16m", 0.2272, 0.2272, 0.3652]], "relaxed_in": "r²SCAN+U (U = 2.5 eV on Fe)", "starting_structure": "a calculated one, made by putting other elements into a structure from the Materials Project or the Crystallography Open Database and relaxing it with the learned potential PET-OMat"}, "values": {"filled_shells": {"Cs 5p": {"electrons_per_atom": 6.0, "centre_eV": -4.74, "lower_mark_eV": -4.9, "upper_mark_eV": -3.6}, "Ba 5p": {"electrons_per_atom": 6.0, "centre_eV": -9.35, "lower_mark_eV": -9.5, "upper_mark_eV": -8.4}, "Fe 3d": {"electrons_per_atom": 5.5, "centre_eV": -5.08, "lower_mark_eV": -6.4, "upper_mark_eV": -1.2}, "F 2p": {"electrons_per_atom": 5.7, "centre_eV": -2.13, "lower_mark_eV": -4.0, "upper_mark_eV": -1.1}}, "shares_within_0.3_eV_of_the_valence_band_top_percent": {"F 2p": 73, "Fe 3d": 25, "Ba 5d": 1, "the rest": 2}, "shares_within_0.3_eV_of_the_conduction_band_bottom_percent": {"Fe 3d": 92, "F 2p": 8}, "shares_of_the_highest_filled_state_percent": {"F 2p": 74, "Fe 3d": 25, "the rest": 1}, "shares_of_the_lowest_empty_state_percent": {"Fe 3d": 92, "F 2p": 7}}, "ground_state": {"method": "r²SCAN+U", "program": "our DFT code", "energy_above_hull_meV_per_atom": 0, "magnetic_order": "antiferromagnetic"}, "notes_on_the_results": {"notes": ["The highest energy at which Cs 5p holds most of the states is −4.67 eV, with no empty range between that and the next filled states. The highest energy at which Ba 5p holds most of the states is −9.17 eV, and the next band begins 2.65 eV above that."]}, "run_times": {"this_property": ["Our DFT code, r²SCAN+U single point with density of states, 2 runs (16 atoms, 5×5×5 k-mesh, 10×10×10 k-mesh for the density of states, spin-polarised): 84 s to 1.8 min each on 16 vCPUs (Intel Xeon).", "Of these, the runs added for the analysis of the shells (methods run: r²SCAN+U) used 22 vCPU-minutes.", "Of these, the runs added for the analysis of the band edges (methods run: r²SCAN+U) used 29 vCPU-minutes.", "A calculation may also rest on runs that weren't added for it."]}}